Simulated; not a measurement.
{"formula": "BaCu2Bi2", "space_group": "P4/nmm", "property": "Bader charges", "method": {"name": "r²SCAN+rVV10, with Bader's analysis of the density", "program": "our DFT code", "known_error": "In our tests on over 100 crystals, our DFT code's and VASP's mean charges of an element differed by 0.01 e in the median, and by about 0.3 e at most, in perchlorates, where our DFT code's match a calculation with all the electrons."}, "notes": ["Sites are numbered by element in the order of the structure's list, and are given only where an element's atoms differ by 0.05 e or more.", "A Bader charge is not an oxidation state: in a salt it's usually smaller, and in an alloy it also counts how the atoms share the space.", "Our own script averages the atoms' charges, and gives any maximum of the density on a bond between two like atoms of a non-metal or metalloid to those atoms.", "Electrons between the atoms, as in an electride, count as an atom's unless the density has a maximum there.", "The values leave out spin–orbit coupling."], "caution": "The crystal's structure or ground state is in some doubt; see the notes after the results.", "values": {"mean_charges_e": {"Ba": 1.26, "Cu": -0.14, "Bi": -0.48}, "charges_of_unlike_sites_e": {"Cu1": -0.1, "Cu2": -0.19, "Bi1": -0.32, "Bi2": -0.64}, "mean_basin_volumes_Å3": {"Ba": 27.1, "Cu": 17.7, "Bi": 31.7}}, "structure": {"origin_choice": 2, "cell": {"a": 4.81, "c": 10.871}, "sites": [["Ba", "2c", 0.25, 0.25, 0.2371], ["Cu", "2a", 0.75, 0.25, 0], ["Cu", "2c", 0.25, 0.25, 0.6288], ["Bi", "2b", 0.75, 0.25, 0.5], ["Bi", "2c", 0.25, 0.25, 0.8753]], "relaxed_in": "r²SCAN+rVV10", "starting_structure": "a calculated one from the Open Quantum Materials Database"}, "ground_state": {"method": "r²SCAN+rVV10", "program": "our DFT code", "energy_above_hull_meV_per_atom": 92, "magnetic_order": "none"}, "notes_on_the_results": {"notes": ["The remaining notes are on the crystal's structure and ground state.", "Learned potentials relaxed some other structures of this formula and put them higher, and DFT didn't calculate them, so one may still be lower."]}, "run_times": {"this_property": ["Our DFT code, r²SCAN+rVV10 single point with Bader charges (10 atoms, 384 k-points): 35 s on 4 vCPUs (AMD EPYC)."]}}